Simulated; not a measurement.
{"formula": "BaSnO3", "space_group": "Pm-3m", "property": "relaxed structure and formation energy", "method": {"name": "r²SCAN", "program": "dft", "known_error": "On oxides and halides in our tests, it missed measured formation enthalpies by 0.07 eV per atom and volumes by 1% on average. Its competing phases and elements may have used one too. Put on one zero, their energies agreed within 0.13 meV per atom in nine of ten, but about one magnetic run in fifty ended in another state."}, "notes": ["A learned potential took the relaxation's first steps, and DFT finished it. No distortion of lower symmetry was looked for, except any that an order of spins or orbitals brings, so the crystal may be unstable against one.", "The values with spin–orbit coupling rest on a further run, with no atom moved. All the others leave it out.", "The hull is built from a list of measured and predicted phases of these elements, in the same method. Most of those were relaxed by a learned potential and then loosely by DFT, which in a few left the potential's cell as it was.", "The formation energy is relative to bcc Ba, grey Sn and O₂ molecules.", "The gap of an oxide of Zn, Cd, In or tetravalent Sn in r²SCAN is often half the real one."], "values": {"formation_energy_eV_per_atom": -2.463, "energy_above_hull_meV_per_atom": 0, "cohesive_energy_eV_per_atom": 5.23, "band_gap_eV": 1.57, "gap_is_direct": false, "least_direct_gap_eV": 2.04, "density_g_per_cm3": 7.16, "volume_Å3_per_atom": 14.1, "magnetic_order": "none", "formation_energy_with_spin_orbit_eV_per_atom": -2.458, "band_gap_with_spin_orbit_eV": 1.57, "least_direct_gap_with_spin_orbit_eV": 2.0, "dimensions_of_bonding": 3, "is_polar": false, "nearest_neighbours_Å": {"Sn–O": 2.07, "Ba–O": 2.92}, "neighbours": {"Ba": "12 O at 2.92 Å [BaO₁₂ cuboctahedron]", "Sn": "6 O at 2.07 Å [SnO₆ octahedron]", "O": "2 Sn at 2.07 Å (180° apart) and 4 Ba at 2.92 Å"}, "shortest_distances_of_other_pairs_Å": {"Ba–Sn": 3.58}, "lowest_mixture_of_other_formulas": [{"formula": "Ba4Sn3O10", "space_group": "I4/mmm", "share_of_atoms": 0.85, "formation_energy_eV_per_atom": -2.526, "structure_is_by_analogy": true}, {"formula": "SnO2", "space_group": "P4_2/mnm", "share_of_atoms": 0.15, "formation_energy_eV_per_atom": -1.869, "structure_is_from": "the Materials Project"}], "energy_above_that_mixture_meV_per_atom": -36}, "measured": ["Measured at an unlisted temperature: a = 4.108 Å (Megaw, Proceedings of the Physical Society, London 58, 133, 1946; COD 1538370). Cells that old were often given in kX units, and so may be 0.2% too short. The relaxed volume is 1.7% larger.", "The measured band gap is 3.17 eV, an indirect gap, at 5 K, by optical absorption, on a single crystal, taken here to be of the form with space group Pm-3m (Galazka et al., Journal of Physics: Condensed Matter, 2017).", "The measured least direct gap is 3.57 eV, an onset not corrected for exciton binding, at 300 K, by electron energy-loss spectroscopy, on a single crystal (Aggoune et al., arXiv:2105.07817, 2021).", "The measured electron mass is about 0.19 mₑ (quoted by Aggoune et al., arXiv:2105.07817, 2021).", "The measured bulk modulus is 176 GPa, at room temperature, by x-ray diffraction under pressure, on a powder (Phelan et al., Journal of Solid State Chemistry, 2018).", "The measured isotropic Young's modulus is 244 GPa, at 95% of the theoretical density, on a polycrystal (Maekawa et al., Journal of Alloys and Compounds, 2005).", "The measured longitudinal speed of sound is 6.37 km/s, at 95% of full density, at room temperature, by ultrasonic pulse-echo, on a polycrystal (Maekawa, thesis, 2008).", "The measured transverse speed of sound is 3.81 km/s, at 95% of the theoretical density, at room temperature, by ultrasonic pulse-echo, on a sintered polycrystal (Maekawa, thesis, 2008).", "The measured Debye temperature is 522 K, at 95% of full density, from the speeds of sound, on a polycrystal (Maekawa, thesis, 2008).", "The measured thermal conductivity of the lattice is 13.2 W/(m K), at 300 K, by the 3ω method, on a single crystal (quoted by Chen et al., The Journal of Physical Chemistry C, 2018).", "The measured electronic permittivity is about 4.3, for light of 0.75 eV, at room temperature, by spectroscopic ellipsometry, on a single crystal (Luo et al., arXiv:1204.4657, 2012).", "The measured quadrupole coupling of its O atoms is 6.1 MHz, for ¹⁷O, by nuclear magnetic resonance (quoted by Kinyanjui et al., Journal of Materials Chemistry A, 2016).", "A measured gap includes the effects of vibrations and of spin–orbit coupling, which usually narrow it, and an optical one is lower again by the exciton's binding. Where the gap is indirect, a value that isn't said to be direct or indirect may be the lowest direct gap.", "Measured: band gap 3.1 eV (perovskite).", "Measured: density 7.24 g/cm³.", "Measured: density 7.24 g/cm³ (cubic, 298 K).", "Measured: smallest direct gap 3.57 eV (cubic perovskite, single crystal, 300 K, STEM-EELS).", "Measured: smallest direct gap 3.1 eV (cubic perovskite, single crystal, optical transmission).", "Measured: volume 13.87 Å³/atom (diffraction)."], "structure": {"cell": {"a": 4.131}, "sites": [["Ba", "1a", 0, 0, 0], ["Sn", "1b", 0.5, 0.5, 0.5], ["O", "3c", 0, 0.5, 0.5]], "relaxed_in": "r²SCAN", "before_relaxation": {"source": "a measured one from the Crystallography Open Database", "space_group": "Pm-3m", "cell": {"a": 4.108}, "sites": [["Ba", "1a", 0, 0, 0], ["Sn", "1b", 0.5, 0.5, 0.5], ["O", "3c", 0, 0.5, 0.5]]}}, "notes_on_the_results": {"notes": ["Through its 12 O, Ba shares faces with 6 Ba and 8 Sn, and corners with 12 Ba. Through its 6 O, Sn shares faces with 8 Ba, and corners with 6 Sn (Sn–O–Sn 180°).", "No other structure of this formula was found to lie lower.", "The relaxed crystal is itself among the listed phases, one from the Materials Project, and the Materials Project or the COD lists a sample in its space group.", "No moments survive from a start with parallel spins.", "The band gap is indirect, from R to Γ. The least direct gap lies at Γ."]}, "run_times": {"relaxation_and_ground_state": ["r²SCAN single point, 3 runs (5 atoms): from 3 s (128 k-points, spin-polarised) to 13 s (9×9×9 k-mesh) on 4 vCPUs, summing to 19 s.", "r²SCAN relaxation (5 atoms, 128 k-points, 4 steps): 3 s on 4 vCPUs (AMD EPYC 9R45).", "r²SCAN single point with band energies, 2 runs (5 atoms, 128 k-points): 3 s (bands at 4 k-points) and 5 s (bands at 49 k-points) on 4 vCPUs.", "r²SCAN+SOC single point with band energies (5 atoms, 5×5×5 k-mesh, bands at 8 k-points): 6 s on 4 vCPUs (Intel Xeon 6975P-C).", "Together these used 2.4 vCPU-minutes."]}}